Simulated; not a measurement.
{"formula": "Sc3Zr", "space_group": "P-6m2", "property": "plasma frequency and Fermi velocity", "method": {"name": "r²SCAN", "program": "The DFT code and BoltzTraP2 26.3.1", "known_error": "In our tests on 28 metals, its plasma frequencies missed the measured ones by 13% in the median and were mostly too high, most of all in the magnets Fe and FeSn, at 1.7 and 2.6 times the measured."}, "notes": ["BoltzTraP2 interpolated the bands from 1029 irreducible k-points. The sums over the Fermi surface are at 300 K, without spin–orbit coupling. The plasma frequency is Drude's, unscreened. All electrons are taken to have one mean free path λ, which isn't calculated. Correlations that make electrons heavier are left out.", "These are the figures of the magnetic order that is given, and can change much with that order.", "The remaining notes are on the crystal's structure and ground state.", "r²SCAN can give a metal moments that are too large, or that the real one lacks, and can choose the wrong order."], "caution": "The crystal's structure or ground state is in some doubt; see the notes after the results.", "values": {"plasma_frequency_eV": 2.92, "rms_fermi_velocity_1e5_m_per_s": 2.98, "resistivity_times_mean_free_path_1e-16_ohm_m2": 17.9, "lowest_plasma_frequency_eV": 2.52, "highest_plasma_frequency_eV": 3.1, "resistivity_times_mean_free_path_along_best_axis_1e-16_ohm_m2": 15.6, "resistivity_times_mean_free_path_along_worst_axis_1e-16_ohm_m2": 25.3, "spin_polarisation_of_current_percent": 8}, "structure": {"cell": {"a": 3.284, "c": 10.508}, "sites": [["Sc", "1a", 0, 0, 0], ["Sc", "2h", "1/3", "2/3", 0.2567], ["Zr", "1b", 0, 0, 0.5]], "relaxed_in": "r²SCAN", "starting_structure": "a calculated one from the Alexandria database"}, "ground_state": {"method": "r²SCAN", "program": "dft", "energy_above_hull_meV_per_atom": 11, "magnetic_order": "ferromagnetic", "kind_of_order_is_decided_in_this_method": false}, "notes_on_the_results": {"notes": ["The plasma frequency is 3.10 eV in the ab plane and 2.52 along c, with a root mean square of 2.92.", "The resistivity times λ is 15.6 × 10⁻¹⁶ Ω m² in the ab plane and 25.3 along c, with a harmonic mean of 17.9.", "The mean plasma frequency is 2.15 eV for the majority spin and 1.98 eV for the minority spin, which add in squares. In these sums the two spins have 0.42 and 0.48 states per eV and atom, with root-mean-square velocities of 3.23 and 2.75 × 10⁵ m/s. With one relaxation time, the current's spin polarisation is 8%, in favour of the majority spin.", "The remaining notes are on the crystal's structure and ground state.", "The magnetic order is undecided, since the lowest states are too close to rank with confidence."]}, "run_times": {"this_property": ["r²SCAN single point with band energies, 7 runs (4 atoms, 3,200 k-points, spin-polarised): from 18 s (bands at 320 k-points) to 44 s (bands at 1,029 k-points) on 16 vCPUs, summing to 3.3 min.", "BoltzTraP2, band interpolation and Boltzmann transport, 4 runs (4 atoms): from 4 s (10 bands, 72 irreducible k-points) to 13 s (11 bands, 1,029 irreducible k-points) on 4 vCPUs (Intel Xeon), summing to 28 s.", "Together these used 54 vCPU-minutes."]}}